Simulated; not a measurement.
{"formula": "Mn(HF2)2", "space_group": "Fddd", "property": "relaxed structure and formation energy", "method": {"name": "r²SCAN+U (U = 1.7 eV on Mn)", "program": "dft", "known_error": "On oxides and halides with a U in our tests, it missed measured formation enthalpies by 0.03 eV per atom and volumes by 1% on average. Its competing phases and elements may have used any of our builds. Put on one zero, their energies agreed within 0.13 meV per atom in nine of ten, but about one magnetic run in fifty ended in another state."}, "notes": ["A learned potential took the relaxation's first steps, and DFT finished it. No distortion of lower symmetry was looked for, except any that an order of spins or orbitals brings, so the crystal may be unstable against one.", "The hull is built from a list of measured and predicted phases of these elements, in the same method. Most of those were relaxed by a learned potential and then loosely by DFT, which in a few left the potential's cell as it was.", "The energies of the metals with a U, and of O₂, F₂ and Cl₂, each have a shift that is fitted to measured formation enthalpies.", "In our tests on fluorides of Cr and Co, the method favoured the metal's higher valence by about 0.2 eV per metal atom, which bears on the energy above the hull.", "The formation energy leaves out zero-point energy, which matters with so much hydrogen.", "The formation energy is relative to Mn's fitted energy, H₂ molecules and F₂'s fitted energy.", "Our list of phases has no other structure of this formula, so none was compared.", "In our tests on five chlorides and bromides, the gap in r²SCAN with a U was up to 1.5 eV too narrow. We have tested no fluoride, whose gap may be several eV too narrow.", "r²SCAN+U can choose the wrong magnetic order, or give one to a crystal that really has none."], "values": {"formation_energy_eV_per_atom": -2.219, "energy_above_hull_meV_per_atom": 0, "band_gap_eV": 5.36, "gap_is_direct": false, "least_direct_gap_eV": 5.48, "density_g_per_cm3": 3.39, "volume_Å3_per_atom": 9.29, "magnetic_order": "antiferromagnetic", "kind_of_order_is_decided_in_this_method": true, "net_moment_μB_per_formula_unit": 0.0, "dimensions_of_bonding": 3, "is_polar": false, "nearest_neighbours_Å": {"H–F": 1.14, "Mn–F": 2.2}, "neighbours": {"Mn": "8 F (4 at 2.20 and 4 at 2.28 Å) [MnF₈ square antiprism]", "H": "2 F at 1.14 Å (177° apart)", "F": "1 H at 1.14 Å and 2 Mn at 2.20 and 2.28 Å (Mn–F–Mn 112°)"}, "shortest_distances_of_other_pairs_Å": {"Mn–Mn": 3.72}, "lowest_mixture_of_other_formulas": [{"formula": "HF", "space_group": "Cmc2_1", "share_of_atoms": 0.571, "formation_energy_eV_per_atom": -1.657, "structure_is_from": "our own calculations"}, {"formula": "MnF2", "space_group": "P4_2/mnm", "share_of_atoms": 0.429, "formation_energy_eV_per_atom": -2.953, "structure_is_from": "the Materials Project"}], "energy_above_that_mixture_meV_per_atom": -6}, "structure": {"origin_choice": 2, "cell": {"a": 5.436, "b": 9.578, "c": 9.992}, "sites": [["Mn", "8a", 0.125, 0.125, 0.125], ["H", "16g", 0.125, 0.125, 0.5054], ["F", "32h", 0.0388, 0.3013, 0.9917]], "relaxed_in": "r²SCAN+U (U = 1.7 eV on Mn)", "before_relaxation": {"source": "a calculated one, made by putting other elements into a structure from the Materials Project or the Crystallography Open Database and relaxing it with the learned potential PET-OMat", "space_group": "Fddd", "origin_choice": 2, "cell": {"a": 5.527, "b": 9.702, "c": 10.209}, "sites": [["Mn", "8a", 0.125, 0.125, 0.125], ["H", "16g", 0.125, 0.125, 0.5041], ["F", "32h", 0.0416, 0.3039, 0.9933]]}}, "notes_on_the_results": {"notes": ["Through its 8 F, Mn shares edges with 4 Mn.", "The relaxed crystal is itself among the listed phases, one from OQMD.", "Occupations of the d shells' natural orbitals, out of 1 for each spin, with U = 1.7 eV on Mn: Mn, majority 1.00 × 5 and minority 0.05, 0.04 × 2, 0.03, 0.02.", "The band gap is indirect, from the zone-boundary point k = (0, 0, 1) to Γ. The least direct gap lies at Γ. Here k is in the reciprocal axes of the conventional cell."]}, "run_times": {"relaxation_and_ground_state": ["The learned potential PET-OMat, first guess at the structure, which DFT may not use (14 atoms): 10 s on 4 vCPUs (AMD EPYC).", "r²SCAN+U single point, 4 runs (14 atoms, spin-polarised): from 10 s (96 k-points, light settings) to 23 s (6×6×6 k-mesh, light settings) on 4 vCPUs (Intel Xeon), summing to 66 s.", "r²SCAN+U single point, 7 runs (spin-polarised): from 6 s (28 atoms, 48 k-points, light settings) to 14 s (28 atoms, 108 k-points, light settings) on 16 vCPUs (Intel Xeon), summing to 70 s.", "r²SCAN+U relaxation (14 atoms, 96 k-points, spin-polarised, 10 steps): 14 s on 16 vCPUs (Intel Xeon).", "r²SCAN+U single point with band energies, 2 runs (14 atoms, 7×7×7 k-mesh, spin-polarised): 8 s (bands at 8 k-points) and 14 s (bands at 96 k-points) on 16 vCPUs (Intel Xeon).", "Together these used 33 vCPU-minutes."]}}